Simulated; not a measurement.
{"film": "amorphous In–Ga–Zn oxide (In:Ga:Zn = 4:1:1)", "defect": "none", "method": "Plane-wave PAW DFT in VASP 6.6.1, with the potentials In_d, Ga_d_GW, Zn, O and H, at 450 eV, in a periodic amorphous cell of about 72 metal atoms, made self-consistent at the one k-point (¼, ¼, ¼). Each run begins with a rough one in PBEsol, which in a charged cell gives a BRMIX warning, as it starts from neutral atoms. Every run is a single point at a structure that r²SCAN relaxed in our DFT code, in a cell that a learned potential had quenched. r²SCAN and LAK are meta-GGAs, and HSE06 is a screened hybrid. A shift is a core electron's binding energy, as XPS sees it, less its element's mean in the perfect cell. An initial-state shift has no hole, and is that of the depth of r²SCAN's 1s level, for the metals too. A shift with the hole comes from the cost in total energy of taking an electron from one atom's O 1s, In 3d, Ga 2p or Zn 2p shell and out of the cell, while the valence electrons relax, without spin, and the atoms and the other core electrons are held. That cost less the 1s level's depth is set against its mean over eight O, or two atoms of that metal, drawn at random from the perfect cell, and the difference is added to the initial-state shift. So a cell's drawn atoms of one element have the same mean shift in every method, and the methods' agreement on the metals is partly by construction. The crystals were relaxed in r²SCAN in VASP, and then run likewise. In, Ga and Zn count as bonded to O within 2.65, 2.35 and 2.5 Å, and to H within 2.45, 2.2 and 2.25, and H to O within 1.3.", "film's_making": "The film is modelled by 7 cubic, periodic and stoichiometric cells of 174 atoms, with no surface and no hydrogen of their own. A learned potential cooled each from a melt, at 10 K/ps from 1,900 to 700 K, at no pressure. 1 more of this film's cells was dropped for beginning to crystallise. r²SCAN relaxed the cells to zero pressure, though a cube keeps a shear stress of about 1 GPa, and aged them: it put a vacancy (neutral, and +2) or a proton at each O, or a hydride beside each metal atom, relaxed, undid that and relaxed again, and kept any form that was over 0.04 eV lower with no O–O or metal–metal bond. A wider search can still find lower ones. A sputtered or ALD film isn't made so, and its structure may differ.", "known_errors": "An initial-state shift can have the wrong sign beside a defect: in our first 450 or so defects, r²SCAN's hole added 0.4 to 1.0 eV at a hydroxyl, and took 0.3 to 1.0 eV from a metal with trapped electrons, 0.2 ± 0.1 from a hydride's metal and 0.1 ± 0.2 from an O beside a vacancy. Beside a charged defect that was alone, with no free carriers, the shifts would be roughly 0.2 eV higher for each positive charge and lower for each negative one, which can be 100% of them, and that isn't added. The few drawn atoms leave the zero of the shifts with a hole unsure by about 0.04 eV, or 8% of a shift of 0.5 eV. In five defects' cells, a cutoff of 600 eV or four k-points moved r²SCAN's shifts by at most 0.01 eV, or 2% of their mean size. Between gases, such shifts were within about 5% of those of PySCF with all electrons, though each metal had only two or three gases. No larger cell was tried, and no second code has repeated a film.", "lab_check": "Against hydroxyls' measured O 1s shifts in eight crystalline hydroxides and oxyhydroxides, r²SCAN's were 14% (0.16 eV) off on average, mostly too small, which passes our bar of 25%. LAK's and HSE06's were 12% off. In amorphous InGaZnO₄, ZnGa₂O₄ and ZnAl₂O₄, seven separations of O 1s from a metal's line, less the same in that metal's own oxide, were 92% (0.23 eV) off in r²SCAN, which misses that bar, though the sources themselves scatter by 0.1 to 0.3 eV. The shifts of metal–metal bonds in GaSe and InSe had the right sign and were 33% too small, but are too few for a test. No shift at a vacancy or a hydride was checked.", "series": "XPS shifts: perfect cells of amorphous In–Ga–Zn oxide (In:Ga:Zn = 4:1:1)", "cell": {"name": "cell 6", "atoms": "In48 Ga12 Zn12 O102", "side_Å": 13.17, "film's_density_g/cm³": 6.37}, "atoms": [{"line": "In 3d of atom 9", "neighbours": "O at 2.07, 2.08, 2.17, 2.17 and 2.44 Å; nearest metal Ga at 3.00 Å", "initial-state_shift_in_r²SCAN_eV": 0.37, "shift_with_the_hole_eV": {"r²SCAN": 0.36, "LAK": 0.36, "HSE06": 0.37}}, {"line": "In 3d of atom 25", "neighbours": "O at 2.07, 2.08, 2.13, 2.14 and 2.25 Å; nearest metal Ga at 3.16 Å", "initial-state_shift_in_r²SCAN_eV": 0.06, "shift_with_the_hole_eV": {"r²SCAN": 0.08, "LAK": 0.07, "HSE06": 0.07}}, {"line": "Ga 2p of atom 50", "neighbours": "O at 1.79, 1.86, 1.87 and 1.89 Å; nearest metal Ga at 2.91 Å", "initial-state_shift_in_r²SCAN_eV": 0.14, "shift_with_the_hole_eV": {"r²SCAN": 0.17, "LAK": 0.15, "HSE06": 0.17}}, {"line": "Ga 2p of atom 58", "neighbours": "O at 1.84, 1.90, 2.01, 2.03 and 2.03 Å; nearest metal Zn at 2.81 Å", "initial-state_shift_in_r²SCAN_eV": 0.11, "shift_with_the_hole_eV": {"r²SCAN": 0.08, "LAK": 0.1, "HSE06": 0.08}}, {"line": "Zn 2p of atom 65", "neighbours": "O at 2.00, 2.04, 2.10, 2.18 and 2.20 Å; nearest metal In at 3.09 Å", "initial-state_shift_in_r²SCAN_eV": -0.25, "shift_with_the_hole_eV": {"r²SCAN": -0.19, "LAK": -0.16, "HSE06": -0.2}}, {"line": "Zn 2p of atom 68", "neighbours": "O at 1.94, 1.94, 2.00 and 2.11 Å; nearest metal In at 2.97 Å", "initial-state_shift_in_r²SCAN_eV": 0.22, "shift_with_the_hole_eV": {"r²SCAN": 0.16, "LAK": 0.13, "HSE06": 0.17}}, {"line": "O 1s of atom 76", "neighbours_(and_how_many_O_each_metal_has)": "Ga at 1.85 Å (4 O), Zn at 1.92 Å (5 O), In at 2.17 Å (6 O)", "initial-state_shift_in_r²SCAN_eV": 0.25, "shift_with_the_hole_eV": {"r²SCAN": 0.36, "LAK": 0.37, "HSE06": 0.36}}, {"line": "O 1s of atom 86", "neighbours_(and_how_many_O_each_metal_has)": "Zn at 2.02 Å (4 O), In at 2.16 Å (5 O), In at 2.16 Å (6 O), In at 2.39 Å (7 O)", "initial-state_shift_in_r²SCAN_eV": -0.11, "shift_with_the_hole_eV": {"r²SCAN": -0.26, "LAK": -0.27, "HSE06": -0.29}}, {"line": "O 1s of atom 109", "neighbours_(and_how_many_O_each_metal_has)": "In at 2.04 Å (6 O), In at 2.07 Å (5 O), In at 2.18 Å (6 O)", "initial-state_shift_in_r²SCAN_eV": -0.25, "shift_with_the_hole_eV": {"r²SCAN": -0.32, "LAK": -0.3, "HSE06": -0.31}}, {"line": "O 1s of atom 110", "neighbours_(and_how_many_O_each_metal_has)": "Zn at 1.99 Å (4 O), In at 2.14 Å (5 O), In at 2.23 Å (6 O), In at 2.34 Å (6 O)", "initial-state_shift_in_r²SCAN_eV": 0.22, "shift_with_the_hole_eV": {"r²SCAN": 0.03, "LAK": 0.04, "HSE06": 0.03}}, {"line": "O 1s of atom 117", "neighbours_(and_how_many_O_each_metal_has)": "Zn at 1.95 Å (4 O), Zn at 1.99 Å (4 O), In at 2.07 Å (5 O), In at 2.20 Å (6 O)", "initial-state_shift_in_r²SCAN_eV": 0.19, "shift_with_the_hole_eV": {"r²SCAN": 0.27, "LAK": 0.24, "HSE06": 0.25}}, {"line": "O 1s of atom 132", "neighbours_(and_how_many_O_each_metal_has)": "In at 2.19 Å (6 O), In at 2.20 Å (6 O), In at 2.24 Å (6 O), In at 2.36 Å (6 O), In at 2.46 Å (6 O)", "initial-state_shift_in_r²SCAN_eV": 0.14, "shift_with_the_hole_eV": {"r²SCAN": -0.02, "LAK": 0.0, "HSE06": -0.01}}, {"line": "O 1s of atom 153", "neighbours_(and_how_many_O_each_metal_has)": "Ga at 1.80 Å (4 O), Ga at 1.91 Å (5 O), In at 2.08 Å (5 O)", "initial-state_shift_in_r²SCAN_eV": 0.11, "shift_with_the_hole_eV": {"r²SCAN": 0.45, "LAK": 0.46, "HSE06": 0.48}}, {"line": "O 1s of atom 163", "neighbours_(and_how_many_O_each_metal_has)": "Ga at 1.90 Å (5 O), Zn at 2.05 Å (4 O), Zn at 2.06 Å (4 O), In at 2.16 Å (7 O)", "initial-state_shift_in_r²SCAN_eV": -0.08, "shift_with_the_hole_eV": {"r²SCAN": -0.04, "LAK": -0.06, "HSE06": -0.05}}], "initial-state_shifts_of_all_its_atoms_in_r²SCAN_eV": {"In": {"atoms": 48, "standard_deviation": 0.31, "least": -0.65, "most": 0.65, "mean_by_neighbours,_where_three_or_more_have_them": {"the 18 with 5 O": 0.15, "the 27 with 6 O": -0.12}}, "Ga": {"atoms": 12, "standard_deviation": 0.13, "least": -0.28, "most": 0.14, "mean_by_neighbours,_where_three_or_more_have_them": {"the 9 with 4 O": 0.01, "the 3 with 5 O": -0.02}}, "Zn": {"atoms": 12, "standard_deviation": 0.23, "least": -0.32, "most": 0.34, "mean_by_neighbours,_where_three_or_more_have_them": {"the 9 with 4 O": 0.05, "the 3 with 5 O": -0.15}}, "O": {"atoms": 102, "standard_deviation": 0.33, "least": -0.81, "most": 0.69, "mean_by_neighbours,_where_three_or_more_have_them": {"the 13 with In2Ga": -0.11, "the 5 with In2GaZn": 0.21, "the 4 with In2Zn": -0.4, "the 12 with In3": -0.43, "the 11 with In3Ga": 0.26, "the 16 with In3Zn": 0.09, "the 18 with In4": 0.06, "the 3 with InGa2": 0.15, "the 5 with InGaZn": 0.05, "the 3 with InGaZn2": 0.29}}}, "mean_binding_energy_of_O_1s_less_a_metal_line's,_less_the_same_in_its_crystalline_oxide_eV": {"In 3d, against In₂O₃": {"r²SCAN": 0.03, "LAK": 0.02, "HSE06": 0.0}, "Ga 2p, against β-Ga₂O₃": {"r²SCAN": -0.45, "LAK": -0.44, "HSE06": -0.46}, "Zn 2p, against ZnO": {"r²SCAN": -0.49, "LAK": -0.51, "HSE06": -0.44}}, "mean_seconds_for_one_hole_on_16_vCPUs,_with_the_last_two_starting_from_r²SCAN's_orbitals": {"the start in PBEsol": 302, "r²SCAN": 474, "LAK": 593, "HSE06": 2767}, "run_times": ["r²SCAN ground state, with core levels and field gradients, in VASP (174 atoms): 996 s on 16 vCPUs (AMD EPYC).", "single points with a core hole in r²SCAN, then LAK, then HSE06, in VASP, 14 runs (174 atoms): 2,962 to 5,881 s each on 16 vCPUs (AMD EPYC, Intel Xeon).", "LAK ground state, with core levels and field gradients, in VASP (174 atoms): 721 s on 16 vCPUs (Intel Xeon).", "HSE06 ground state, with core levels and field gradients, in VASP (174 atoms): 2,573 s on 16 vCPUs (Intel Xeon)."]}